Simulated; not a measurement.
{"formula": "Sr4PbCeO8", "space_group": "P2/m", "property": "electric field gradients and quadrupole couplings", "method": {"name": "r²SCAN", "program": "dft", "known_error": "In our tests on 74 crystals, 83 quadrupole couplings of various elements lay typically 10% from the measured ones, and within 25% four times in five, though small ones can be far off."}, "notes": ["The gradients are for atoms at rest. Vzz is the tensor's principal value of largest size. A coupling is the size of eQVzz/h, for the isotope's tabulated quadrupole moment Q (Stone, IAEA, INDC(NDS)-0833, 2021). A site's number counts its element's sites in the structure's order.", "Spin–orbit coupling is left out, which can move the gradients at and beside Pb and Ce. In our tests it moved some heavy elements' by next to nothing, and Bi's in Bi₂Se₃ by over half.", "We haven't compared a gradient at Pb with measurement, so the known error doesn't cover it.", "The remaining notes are on the crystal's structure and ground state.", "The gap in r²SCAN is typically 20 to 30% too narrow, by our tests."], "caution": "Some of these results are doubtful; see the notes after them.", "values": {"sites": {"Sr1": {"Vzz_1e21_V_per_m2": -4.78, "asymmetry": 0.23, "isotope": "87Sr", "quadrupole_coupling_size_MHz": 35.2, "highest_NQR_line_MHz": 5.85}, "Sr2": {"Vzz_1e21_V_per_m2": -6.5, "asymmetry": 0.44, "isotope": "87Sr", "quadrupole_coupling_size_MHz": 47.9, "highest_NQR_line_MHz": 7.86}, "Pb": {"Vzz_1e21_V_per_m2": -32.6, "asymmetry": 0.7}, "Ce": {"Vzz_1e21_V_per_m2": 19.8, "asymmetry": 0.12}, "O1": {"Vzz_1e21_V_per_m2": 6.9, "asymmetry": 0.83, "Vzz_axis": "along b", "isotope": "17O", "quadrupole_coupling_size_MHz": 4.27, "highest_NQR_line_MHz": 1.16}, "O2": {"Vzz_1e21_V_per_m2": 0.71, "asymmetry": 0.27, "Vzz_axis": "at 75° to its shortest bond (to Ce)", "isotope": "17O", "quadrupole_coupling_size_MHz": 0.442, "highest_NQR_line_MHz": 0.131}, "O3": {"Vzz_1e21_V_per_m2": 10.4, "asymmetry": 0.08, "Vzz_axis": "towards a neighbouring Pb", "isotope": "17O", "quadrupole_coupling_size_MHz": 6.46, "highest_NQR_line_MHz": 1.94}, "O4": {"Vzz_1e21_V_per_m2": 0.67, "asymmetry": 0.82, "Vzz_axis": "at 87° to its shortest bond (to Ce)", "isotope": "17O", "quadrupole_coupling_size_MHz": 0.418, "highest_NQR_line_MHz": 0.114}}}, "structure": {"cell": {"a": 6.142, "b": 3.569, "c": 10.24, "beta": 91.4}, "sites": [["Sr", "2m", 0.0702, 0, 0.6848], ["Sr", "2m", 0.4312, 0, 0.176], ["Pb", "1b", 0, 0.5, 0], ["Ce", "1h", 0.5, 0.5, 0.5], ["O", "2m", 0.2229, 0, 0.9508], ["O", "2m", 0.2718, 0, 0.4538], ["O", "2n", 0.139, 0.5, 0.1912], ["O", "2n", 0.3635, 0.5, 0.6957]], "relaxed_in": "r²SCAN", "starting_structure": "a calculated one, made by putting other elements into a structure from the Materials Project or the Crystallography Open Database and relaxing it with the learned potential PET-OMat"}, "ground_state": {"method": "r²SCAN", "program": "dft", "energy_above_hull_meV_per_atom": 3, "magnetic_order": "none"}, "notes_on_the_results": {"notes": ["By Löwdin's projections, O1's p orbital along the axis of Vzz holds 1.55 electrons, and the two across it 1.71 each on average; O2's p orbital along the axis of Vzz holds 1.64 electrons, and the two across it 1.62 each on average; O3's p orbital along the axis of Vzz holds 1.48 electrons, and the two across it 1.75 each on average. These counts move charge from anions to cations, so they compare only between sites with like neighbours, and to about 0.03 electron. In our tests such counts followed large changes of a gradient, but not always those of about 10%.", "Where the asymmetry is near 1, Vzz's sign and axis say little."]}, "run_times": {"this_property": ["r²SCAN single point with electric field gradients (14 atoms, 180 k-points): 40 s on 4 vCPUs (Intel Xeon).", "r²SCAN single point (14 atoms, 180 k-points): 95 s on 4 vCPUs (Intel Xeon).", "Together these used 9.0 vCPU-minutes."]}}